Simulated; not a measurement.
{"formula": "C5H12BaCl2O11P2", "space_group": "C2/m", "property": "band gap under pressure", "method": {"name": "r²SCAN+rVV10, from cells of slightly less and more volume with the shape and atoms relaxed, at 0 K", "program": "dft", "known_error": "In our tests of r²SCAN on nine mostly stiff crystals without moments, the gap's dE/d ln V was on average 1.0 eV from the measured one and its dE/dP 7 meV per GPa, though a soft crystal's error per GPa can be many times that."}, "notes": ["Its molecules, chains or layers are only weakly bound to one another, so the modulus, and any slope per GPa, is rough.", "The remaining notes are on the crystal's structure and ground state.", "The gap in r²SCAN+rVV10 is typically 20 to 30% too narrow, by our tests."], "caution": "Some of these results are doubtful; see the notes after them.", "values": {"gap_slope_with_pressure_meV_per_GPa": 22.6, "gap_slope_with_log_volume_eV": -0.43, "least_direct_gap_slope_with_log_volume_eV": -0.45, "hydrostatic_bulk_modulus_GPa": 18.9}, "structure": {"cell": {"a": 15.695, "b": 7.509, "c": 14.312, "beta": 118.8}, "sites": [["Ba", "4i", 0.2094, 0, 0.4446], ["H", "4i", 0.1536, 0, 0.0195], ["H", "4i", 0.294, 0, 0.9522], ["H", "8j", 0.0193, 0.1038, 0.6896], ["H", "8j", 0.066, 0.3004, 0.457], ["H", "8j", 0.1056, 0.117, 0.0932], ["H", "8j", 0.1155, 0.2646, 0.5788], ["H", "8j", 0.1826, 0.1165, 0.8714], ["C", "4i", 0.1461, 0, 0.0911], ["C", "4i", 0.2266, 0, 0.8771], ["C", "4i", 0.2433, 0, 0.7829], ["C", "4i", 0.2419, 0, 0.1902], ["C", "4i", 0.4959, 0, 0.1955], ["P", "4i", 0.37, 0, 0.716], ["P", "4i", 0.4306, 0, 0.275], ["O", "4i", 0.0169, 0, 0.3085], ["O", "4i", 0.1808, 0, 0.6909], ["O", "4i", 0.2525, 0, 0.2795], ["O", "4i", 0.3188, 0, 0.1718], ["O", "4i", 0.3398, 0, 0.8116], ["O", "8j", 0.0511, 0.3282, 0.6665], ["O", "8j", 0.1282, 0.271, 0.5188], ["O", "8j", 0.159, 0.3296, 0.3441], ["Cl", "8j", 0.0379, 0.3053, 0.8867]], "relaxed_in": "r²SCAN+rVV10", "starting_structure": "a measured one from the Crystallography Open Database"}, "ground_state": {"method": "r²SCAN+rVV10", "program": "dft", "energy_above_hull_meV_per_atom": 195, "band_gap_eV": 4.72, "magnetic_order": "none"}, "notes_on_the_results": {"notes": ["With 2% less and more volume (steps of 0.02 in ln V), and the shape and atoms relaxed, the pressure changes by +0.42 and −0.34 GPa, which is a bulk modulus of 18.9 GPa. Each 1% of volume changes a by 0.22%, b by 0.22% and c by 0.52%, and the angles too.", "The r²SCAN+rVV10 gap changes by +11 meV when squeezed and by −6 meV when stretched, so dE/d ln V is −0.43 eV and dE/dP is 22.6 meV per GPa. The two sides differ, so that slope is rough.", "The least direct gap changes by +11 meV when squeezed and by −7 meV when stretched, so its dE/d ln V is −0.45 eV and its dE/dP is 23.8 meV per GPa.", "Its elastic constants didn't settle whether the structure is mechanically stable, and these results are for it with its symmetry kept.", "A slope of under 1 eV in the volume is within the method's error, so even its sign is unsure."]}, "run_times": {"this_property": ["r²SCAN+rVV10 relaxation in a fixed cell, 7 runs (66 atoms, 60 k-points): from 28 s (1 step) to 2.2 min (4 steps) on 16 vCPUs, summing to 9.8 min.", "r²SCAN+rVV10 single point with band energies, 3 runs (66 atoms, 12 k-points, bands at 27 k-points): 19 to 47 s each on 16 vCPUs, summing to 87 s.", "Together these used 3.0 vCPU-hours."]}}